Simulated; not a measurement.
{"formula": "BaBi2Ga2O7", "space_group": "C2", "property": "spin–orbit splittings at the band edges", "method": {"name": "r²SCAN with spin–orbit coupling", "program": "dft", "known_error": "In our tests on 11 semiconductors with no atom heavier than tellurium, r²SCAN's split-off energies were typically 5% under the measured ones (in Carrier and Wei, arXiv:cond-mat/0403409), while its gaps are usually too narrow, and its spin splittings have had only one test against measurement (Sakano et al., arXiv:1205.3005)."}, "notes": ["The bands, and so the gap, were made self-consistent with spin–orbit coupling, with no atom moved.", "Coordinates of k are in the reciprocal axes of the conventional cell.", "The remaining notes are on the crystal's structure and ground state.", "With spin–orbit coupling a gap in r²SCAN is usually too narrow, so it needn't be nearer the real one than the gap without."], "structure": {"cell": {"a": 9.858, "b": 5.453, "c": 8.574, "beta": 111.51}, "sites": [["Ba", "2a", 0, 0, 0], ["Bi", "4c", 0.2115, 0.9691, 0.6447], ["Ga", "4c", 0.0586, 0.5046, 0.719], ["O", "2b", 0, 0.6159, 0.5], ["O", "4c", 0.0827, 0.1714, 0.7436], ["O", "4c", 0.0816, 0.5966, 0.198], ["O", "4c", 0.2275, 0.6848, 0.8127]], "relaxed_in": "r²SCAN", "starting_structure": "a calculated one from the Alexandria database"}, "values": {"r²SCAN_gap_without_the_coupling_eV": 3.43, "r²SCAN_gap_with_the_coupling_eV": 3.31, "valence_top_at": "near k = (1, 0, −0.33)", "conduction_bottom_at": "near k = (1, 0.28, 0)", "valence_spin_splitting_meV": 25, "valence_spin_splitting_coefficient_α_eV_Å": 0.13, "conduction_spin_splitting_meV": 10}, "ground_state": {"method": "r²SCAN", "program": "dft", "energy_above_hull_meV_per_atom": 41, "magnetic_order": "none"}, "notes_on_the_results": {"notes": ["Without the coupling, neither edge is a threefold level that lies clear of the other bands, so no split-off energy is given.", "Spins at the valence edge: the band's two branches lie 25 meV apart. The edge lies 0.131 Å⁻¹ from the zone-boundary point k = (1, 0, −0.5), where time reversal makes them meet, and 12 meV higher than the band there. Near that point they part by 2αk, with a linear coefficient α of 0.13 eV Å roughly along [2 0 3], under 0.05 along [0 1 0], and next to nothing at right angles to both. The spins mix Rashba's pattern with a radial one. Their component along any one axis makes up at most 90% of their squared length, with each direction of k weighted by its splitting squared. Rashba's pattern makes up 16% of the spins' squared length, with the same weights.", "Spins at the conduction edge: the band's two branches lie 9.7 meV apart. The edge is a valley away from the k-points at which time reversal makes them meet, so it has no linear coefficient. Of such points the band comes nearest to the edge at the zone-boundary point k = (1, 0, 0), 333 meV higher, near which its branches part by 2αk, with α of 0.61 eV Å roughly along [1 0 0] and next to nothing across it.", "The remaining notes are on the crystal's structure and ground state.", "Without spin–orbit coupling, a wide gap in r²SCAN of an oxide of Bi is typically within about 10% of the measured edge of absorption."]}, "run_times": {"this_property": ["r²SCAN+SOC single point with band energies (12 atoms, 48 k-points, with a search for the band edges over many further k-points): 42 s on 16 vCPUs (AMD EPYC)."]}}